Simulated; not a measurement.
{"formula": "SnS", "space_group": "P-1", "property": "Seebeck coefficient against doping and temperature", "of": {"carriers": "holes"}, "method": {"name": "Boltzmann equation at a constant relaxation time, on r²SCAN's bands with spin–orbit coupling and without rVV10", "program": "The DFT code and BoltzTraP2 26.3.1", "known_error": "In our tests on 18 doped crystals with gaps under 1 eV in r²SCAN, it missed 76 measured coefficients by 24 μV/K in the median, and nine in ten by under 100."}, "notes": ["BoltzTraP2 interpolated the bands from 630 k-points that symmetry leaves distinct, and misses further points near the edges by about 5 meV.", "Each mass is that of one parabolic band with as many holes and the same conductivity or Seebeck coefficient. Those are of the holes alone, and count the undoped crystal's own among them.", "The values without an axis are for grains of all orientations side by side. In so low a symmetry the axes are the conductivity's principal ones, which are found anew at each doping and temperature.", "While one sign of carrier conducts, the coefficient depends on how the relaxation time changes with energy, and not on its length. The second set of values has scattering in proportion to the density of states, which in doped crystals missed measurements by more, nearly always falling short, and sometimes had the wrong sign.", "Doping only moves the Fermi level in the static crystal's bands, which is crude at 10²¹ per cm³. Phonon drag and polarons are left out, and whether the crystal can be so doped or so heated isn't calculated."], "caution": "Some of these results are doubtful; see the notes after them.", "structure": {"cell": {"a": 5.819, "b": 5.918, "c": 6.058, "alpha": 77.24, "beta": 77.13, "gamma": 89.79}, "sites": [["Sn", "2i", 0.2207, 0.4695, 0.2477], ["Sn", "2i", 0.2765, 0.0718, 0.7425], ["S", "2i", 0.2009, 0.9203, 0.1925], ["S", "2i", 0.3005, 0.5074, 0.804]], "relaxed_in": "r²SCAN+rVV10", "starting_structure": "a calculated one from the Alexandria database"}, "values": {"net_doping_per_cm3": [1e+18, 1e+19, 1e+20, 1e+21], "seebeck_coefficient_microvolt_per_K": {"300 K": [424, 236, 100, 24], "600 K": [541, 347, 172, 55], "900 K": [320, 410, 228, 88]}, "seebeck_coefficient_with_scattering_by_density_of_states_microvolt_per_K": {"300 K": [344, 159, 52, -38], "600 K": [454, 262, 101, -30], "900 K": [14, 315, 145, -6]}, "seebeck_coefficient_by_axis_microvolt_per_K": {"best conducting": {"300 K": [429, 242, 103, 15], "600 K": [544, 349, 171, 43], "900 K": [535, 409, 221, 73]}, "second": {"300 K": [419, 231, 93, 28], "600 K": [535, 340, 168, 59], "900 K": [-93, 408, 227, 92]}, "third": {"300 K": [406, 218, 97, 52], "600 K": [538, 350, 191, 98], "900 K": [344, 417, 266, 134]}}, "conductivity_over_relaxation_time_1e18_per_ohm_m_s": {"300 K": [0.091, 0.87, 7.1, 43], "600 K": [0.073, 0.72, 6.6, 38], "900 K": [0.088, 0.59, 5.4, 33]}, "conductivity_over_relaxation_time_by_axis_1e18_per_ohm_m_s": {"best conducting": {"300 K": [0.17, 1.7, 14, 77], "600 K": [0.14, 1.4, 13, 69], "900 K": [0.14, 1.1, 10, 59]}, "second": {"300 K": [0.07, 0.67, 5.1, 31], "600 K": [0.054, 0.53, 4.6, 27], "900 K": [0.075, 0.42, 3.8, 24]}, "third": {"300 K": [0.032, 0.3, 2.0, 20], "600 K": [0.024, 0.23, 2.1, 18], "900 K": [0.048, 0.21, 1.9, 17]}}, "undoped_seebeck_coefficient_microvolt_per_K": {"600 K": -168, "900 K": -168}, "undoped_seebeck_coefficient_with_scattering_by_density_of_states_microvolt_per_K": {"600 K": -444, "900 K": -360}, "undoped_seebeck_coefficient_by_axis_microvolt_per_K": {"best conducting": {"600 K": -649, "900 K": -486}, "second": {"600 K": 522, "900 K": 346}, "third": {"600 K": 189, "900 K": 71}}, "undoped_conductivity_over_relaxation_time_1e18_per_ohm_m_s": {"600 K": 0.0036, "900 K": 0.077}, "undoped_conductivity_over_relaxation_time_by_axis_1e18_per_ohm_m_s": {"best conducting": {"600 K": 0.0059, "900 K": 0.13}, "second": {"600 K": 0.0033, "900 K": 0.067}, "third": {"600 K": 0.0015, "900 K": 0.032}}, "undoped_carriers_of_each_sign_per_cm3": {"600 K": 1.8e+16, "900 K": 4.3e+17}, "fermi_level_below_the_valence_band_top_eV": {"300 K": [-0.06, 0.01, 0.11, 0.35], "600 K": [-0.19, -0.07, 0.08, 0.33], "900 K": [-0.34, -0.17, 0.02, 0.29]}, "conductivity_mass_in_electron_masses": {"300 K": [0.31, 0.32, 0.4, 0.66], "600 K": [0.38, 0.39, 0.43, 0.74], "900 K": [0.48, 0.48, 0.52, 0.85]}, "seebeck_mass_in_electron_masses": {"300 K": [0.58, 0.61, 0.78, 0.8], "600 K": [0.73, 0.74, 0.81, 0.93], "900 K": [0.83, 0.84, 0.87, 1.0]}, "highest_power_factor_over_relaxation_time_1e10_W_per_m_K2_s": {"300 K": 7.2, "600 K": 20, "900 K": 33}, "doping_at_that_power_factor_per_cm3": {"300 K": 1e+20, "600 K": 2e+20, "900 K": 3e+20}, "seebeck_coefficient_at_that_power_factor_microvolt_per_K": {"300 K": 95, "600 K": 136, "900 K": 156}, "with_a_coefficient_of_at_least_100_microvolt_per_K": {"highest_power_factor_over_relaxation_time_1e10_W_per_m_K2_s": {"300 K": 7.2}, "doping_at_that_power_factor_per_cm3": {"300 K": 1e+20}, "seebeck_coefficient_at_that_power_factor_microvolt_per_K": {"300 K": 100}}, "gap_of_these_bands_eV": 0.75}, "ground_state": {"method": "r²SCAN+rVV10", "program": "dft", "energy_above_hull_meV_per_atom": 17, "magnetic_order": "none"}, "notes_on_the_results": {"notes": ["The undoped crystal's own electrons and holes change the coefficient by 10 μV/K or more up to 10¹⁸ per cm³ at 900 K, and the second set's often at heavier doping and lower temperature too. Those values hang on the gap, and on giving electrons and holes the same relaxation time. r²SCAN usually makes a gap too narrow. HSE06 gives these bands a gap of 0.99 eV.", "The bands have a gap of 0.75 eV, against a gap of 0.77 eV without spin–orbit coupling.", "Within 0.3 eV of their top, the valence bands have maxima at a point near k = (0.42, 0.42, 0.65) (2 valleys) and at a point near k = (0.32, −0.31, 0.47) (2 valleys, 0.14 eV lower). Here k is in the reciprocal axes of the conventional cell. Valleys with a barrier of under 15 meV between them count as one.", "The undoped values hang on the gap, and the coefficient above all on the assumption that electrons and holes have the same relaxation time. At 600 K they hold only for a perfect crystal, since a real one's defects can outnumber so few carriers. At 300 K the gap is too wide for the sums to give them.", "The highest power factor is sought among the dopings of 10¹⁷ to 10²¹ per cm³ that give the coefficient the carriers' own sign, and leave the Fermi level within 0.5 eV of the gap. At 300 K its coefficient is under 100 μV/K in size, so the carriers' own conduction of heat would leave a poor thermoelectric.", "The remaining notes are on the crystal's structure and ground state.", "The crystal lies 17 meV per atom above another structure of this formula, a measured one (COD 8104281) in space group Pnma.", "At its size, the gap in r²SCAN+rVV10 is typically 20 to 40% too narrow, by our tests, and can be under half the real one."]}, "run_times": {"this_property": ["r²SCAN single point, 2 runs (8 atoms): 10 s (48 k-points) and 15 s (200 k-points) on 4 vCPUs (AMD EPYC).", "r²SCAN single point with band energies (8 atoms, 48 k-points, bands at 191 k-points): 9 s on 16 vCPUs (AMD EPYC).", "r²SCAN single point with band energies, 2 runs (8 atoms, 48 k-points): 11 s (bands at 30 k-points) and 14 s (bands at 75 k-points) on 4 vCPUs (AMD EPYC).", "r²SCAN+SOC single point with band energies, 3 runs (8 atoms, 48 k-points): from 41 s (bands at 266 k-points) to 47 s (bands at 303 k-points) on 16 vCPUs (Intel Xeon), summing to 2.2 min.", "BoltzTraP2, band interpolation and Boltzmann transport (8 atoms, 7 bands, 630 irreducible k-points): 6 s on 4 vCPUs (AMD EPYC).", "BoltzTraP2, band interpolation and search for valleys (8 atoms, 7 bands, 630 irreducible k-points): 4 s on 4 vCPUs (AMD EPYC).", "Together these used 42 vCPU-minutes."]}}